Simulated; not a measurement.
{"formula": "V3CrRu4", "space_group": "Pmmm", "property": "relaxed structure and formation energy", "method": {"name": "r²SCAN", "program": "dft", "known_error": "On magnetic metals in our tests, it missed measured formation enthalpies by 0.08 eV per atom and volumes by 2% on average. Its competing phases and elements may have used any of our builds. Put on one zero, their energies agreed within 0.13 meV per atom in nine of ten, but about one magnetic run in fifty ended in another state."}, "notes": ["A learned potential took the relaxation's first steps, and DFT finished it. No distortion of lower symmetry was looked for, except any that an order of spins or orbitals brings, so the crystal may be unstable against one.", "The hull is built from a list of measured and predicted phases of these elements, in the same method. Most of those were relaxed by a learned potential and then loosely by DFT, which in a few left the potential's cell as it was.", "In our tests the cohesive energies of 22 transition metals missed by 0.4 eV per atom on average, and a compound carries its elements' errors in proportion.", "The states at the Fermi level are averaged over about 0.1 eV.", "A label such as V1 counts that element's sites, in the structure's order.", "The formation energy is relative to bcc V, antiferromagnetic bcc Cr and hcp Ru.", "Our list of phases has no other structure of this formula, so none was compared.", "r²SCAN puts the magnetic metals Cr, Fe and Co too low in energy beside many of their compounds, so one that has been made can seem unstable, most of all where that element is among its competing phases. In our tests, the formation energies of CoSb, Co₂P, Zr₂Co, HfCo₂, FeGe, FeSi and Cr₃Si lay about 0.1 to 0.2 eV per atom above measured ones, but those of Pt's alloys with Cr or Fe (CrPt₃, FePt, FePt₃ and Fe₃Pt) lay about as far below.", "r²SCAN can give a metal moments that are too large, or that the real one lacks, and can choose the wrong order."], "values": {"formation_energy_eV_per_atom": -0.226, "energy_above_hull_meV_per_atom": 43, "cohesive_energy_eV_per_atom": 5.56, "band_gap_eV": 0.0, "states_at_fermi_level_per_eV_per_atom": 0.87, "unenhanced_sommerfeld_coefficient_mJ_per_K2_per_mol_of_atoms": 2.05, "density_g_per_cm3": 9.41, "volume_Å3_per_atom": 13.44, "magnetic_order": "ferromagnetic", "kind_of_order_is_decided_in_this_method": true, "net_moment_μB_per_formula_unit": 4.4, "dimensions_of_bonding": 3, "is_polar": false, "nearest_neighbours_Å": {"V–Ru": 2.53, "Cr–Ru": 2.6}, "neighbours": {"V1": "8 Ru (4 at 2.53 and 4 at 2.60 Å) and 6 V (2 at 3.01 and 4 at 3.03 Å)", "V2": "8 Ru (2 at 2.54, 4 at 2.60 and 2 at 2.64 Å), 2 Cr at 2.95 Å and 4 V (2 at 3.01 and 2 at 3.03 Å)", "Cr": "8 Ru (4 at 2.60 and 4 at 2.64 Å), 4 V at 2.95 Å and 2 Cr at 3.01 Å", "Ru1": "8 V (4 at 2.60 and 4 at 2.64 Å) and 6 Ru (4 at 2.94 and 2 at 3.01 Å)", "Ru2": "4 V at 2.54 Å, 4 Cr at 2.60 Å and 6 Ru (2 at 3.01 and 4 at 3.04 Å)", "Ru3": "6 V (2 at 2.53 and 4 at 2.60 Å), 2 Cr at 2.64 Å and 6 Ru (2 at 2.94, 2 at 3.01 and 2 at 3.04 Å)"}, "lowest_mixture_of_other_formulas": [{"formula": "V3Ru5", "space_group": "Pbam", "share_of_atoms": 0.688, "formation_energy_eV_per_atom": -0.29, "structure_is_by_analogy": true}, {"formula": "V5Ru3", "space_group": "Cmmm", "share_of_atoms": 0.188, "formation_energy_eV_per_atom": -0.367, "structure_is_from": "Alexandria"}, {"formula": "Cr", "share_of_atoms": 0.125}], "energy_above_that_mixture_meV_per_atom": 43}, "structure": {"cell": {"a": 3.01, "b": 4.243, "c": 8.417}, "sites": [["V", "1a", 0, 0, 0], ["V", "2r", 0, 0.5, 0.2573], ["Cr", "1c", 0, 0, 0.5], ["Ru", "1f", 0.5, 0.5, 0], ["Ru", "1h", 0.5, 0.5, 0.5], ["Ru", "2s", 0.5, 0, 0.2421]], "relaxed_in": "r²SCAN", "before_relaxation": {"source": "a calculated one from the Alexandria database", "space_group": "Pmmm", "cell": {"a": 3.011, "b": 4.268, "c": 8.495}, "sites": [["V", "1a", 0, 0, 0], ["V", "2r", 0, 0.5, 0.2568], ["Cr", "1c", 0, 0, 0.5], ["Ru", "1f", 0.5, 0.5, 0], ["Ru", "1h", 0.5, 0.5, 0.5], ["Ru", "2s", 0.5, 0, 0.244]]}}, "run_times": {"relaxation_and_ground_state": ["The learned potential PET-OMat, first guess at the structure, which DFT may not use (8 atoms): 8 s on 4 vCPUs (AMD EPYC).", "r²SCAN single point, 9 runs (8 atoms): from 8 s (420 k-points, light settings) to 24 s (420 k-points, spin-polarised, light settings) on 4 vCPUs (AMD EPYC), summing to 2.4 min.", "r²SCAN single point, 13 runs (spin-polarised): from 9 s (16 atoms, 224 k-points, light settings) to 88 s (32 atoms, 192 k-points) on 16 vCPUs (AMD EPYC), summing to 5.5 min.", "r²SCAN relaxation, 4 runs (spin-polarised): from 14 s (8 atoms, 378 k-points, 6 steps) to 1.7 min (32 atoms, 96 k-points, 7 steps) on 16 vCPUs (AMD EPYC), summing to 3.0 min.", "r²SCAN single point (16 atoms, 240 k-points, spin-polarised, light settings): 27 s on 16 vCPUs (AMD EPYC).", "r²SCAN single point with band energies (8 atoms, 768 k-points, bands at 336 k-points, spin-polarised): 23 s on 16 vCPUs (AMD EPYC).", "Together these used 2.7 vCPU-hours."]}}